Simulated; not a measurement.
{"step": "WOF4* + Zn* → WOF3* + ZnF*", "face": "W(110)", "about": "Part of a network of reactions for the thermal atomic layer deposition of W on itself. The slab was cut from the crystal at rev-vdW-DF2's lattice (a = 3.172 Å), and is 6.7 Å thick, with its lowest 50% of atoms held. In rev-vdW-DF2's tests of this slab with Cl, CO and an adatom, a finer k-mesh than the energies' moved an energy of adsorption by up to 0.04 eV (2.1%), a wider cell (where the site was the same) by 0.010 eV (0.5%), and more held layers by 0.02 eV (0.8%), where the percentages are of those energies' mean size.", "method": "Plane-wave PAW DFT in our DFT code. rev-vdW-DF2 made the structures and vibrations, from starts that learned potentials proposed, and r²SCAN+rVV10, optB88-vdW and RPBE are single points on those structures. optB88-vdW is close kin to rev-vdW-DF2, so their agreement shows little, and RPBE has no dispersion, so it binds large fragments too weakly. A star marks what is adsorbed. Each fragment is alone in its cell on a clean face, where a film that grows is crowded and rough. Energies are electronic, with no zero-point energy unless they say so. The slab is W64, with its lowest 32 atoms held, in a cell of 1.14 nm² by 25 Å, with a dipole correction. Its k-mesh is 3×3 for structures and 3×3 for energies, which are extrapolated from a Gaussian smearing of 0.2 eV. Each energy had a search for lower electronic states. rev-vdW-DF2's also tested for a magnet, and the other methods have spin only where it found one. Wavenumbers are with the slab held still, so by the reduced mass the stretch of a bond to one of its atoms is too low, by up to about half where that atom is much the lighter. Reactants and products are each at their lowest found, and apart, from runs that aren't among those timed here. For a metal complex that any cycle doses, a whole silane, H2, O2, O3 and N2O, that is only among the forms in which it lands from the gas. Atoms count as bonded within 1.22 times the sum of their covalent radii plus 0.1 Å, and hollows of different stacking aren't told apart.", "search": "The learned potential PET-MAD began 18 scans and 40 guesses with the bonds half made, and refined the lowest, which it also tried at 24 other places. Another learned potential climbed from 32 copies of the lowest tops. DFT tried 2 of the lowest paths, and a lower one may exist. Moves between sites and conformers are taken to be faster than the step. One calculator jumped between all these structures, which is the likely cause of any warning on its trajectory's energy.", "known_errors": ["Against 15 barriers of small molecules on Ru, Rh, Ir and NiAl, derived from measurements (three are those of functionals that match molecular beams, one of them RPBE), the mean absolute error was 0.41 eV (46% of the mean size) in rev-vdW-DF2, 0.50 (55%) in r²SCAN+rVV10, 0.35 (39%) in optB88-vdW and 0.16 (18%) in RPBE. On average rev-vdW-DF2 put the 7 from the gas 0.56 eV (77%) too low, the 5 splittings on the surface 0.29 eV (31%) too low and the 3 recombinations 0.28 eV (22%) too high. In rev-vdW-DF2, 29 differences between them of over 0.2 eV (0.87 on average) were 58% off, and 86% had the right sign. So rev-vdW-DF2 missed our pass mark (0.2 eV and 25%, with differences under 50% off and 85% right in sign). RPBE met it. Trends between faces are barely tested. No measured case had a halogen, a precursor or a large ligand, or was on Mo or a silicide.", "In all 26 whole reactions that were checked against tabulated enthalpies (of metal halides, carbonyls and RuO₄), all four methods put the way from the gaseous precursor to the film too far uphill, by a mean 1.6 to 1.9 eV a molecule (47% to 57% of the mean size). Their spread doesn't show this error, and how it's shared among the steps is unknown.", "A random 162 steps were searched again on PET-MAD alone, about three times as hard and from another seed. In rev-vdW-DF2 its top was over 0.1 eV lower (about 14% of a typical barrier) in 24, and that much higher in 11. Only 10 of the lower ones were converged saddles that lead to the products, and those were at most 0.5 eV lower.", "As a test of the program alone, VASP made r²SCAN+rVV10 single points on the same structures for 1099 steps of smaller fragments without spin. Its barriers differed from our DFT code's by a mean 0.004 eV (0.6% of their mean size), and by at most 0.03."], "outcome": "On the lowest proposed path DFT couldn't converge this step's saddle, so the barrier is only an estimate, which may be too high or too low. The top is no stationary point: DFT relaxed it with its reacting coordinates held where PET-MAD's path was highest, and with springs on any other bond within the adsorbate that was about to part. ", "reaction_energy_eV": {"rev-vdW-DF2": -0.49, "r²SCAN+rVV10": -0.52, "optB88-vdW": -0.51, "RPBE": -0.59, "range": "0.10 eV, 19% of their mean size (0.03 eV without RPBE)", "signs": "agree"}, "in_rev-vdW-DF2": {"apart": {"WOF4*": "W to 4 W; F to 1 W (×3); O to 1 W", "Zn*": "Zn to 4 W", "WOF3*": "W to 4 W; F to 1 W (×2); O to 1 W", "ZnF*": "Zn to 4 W; F to 1 W"}, "at_the_top": {"bonds_to_the_slab_Å": {"W1–W(s)": [2.56, 2.88, 3.06, 3.11], "F2–W(s)": [2.21], "F4–W(s)": [2.14, 2.47], "F5–W(s)": [2.28], "O6–W(s)": [1.98], "Zn7–W(s)": [2.65, 2.75, 2.86]}, "own_bonds_Å": {"W1–F2": 2.03, "W1–F3": 1.88, "W1–F5": 2.0, "W1–O6": 1.86}, "bader_charge_e": -1.77, "bader_charges_e": {"W1": 1.8, "F2": -0.69, "F3": -0.62, "F4": -0.73, "F5": -0.69, "O6": -0.99, "Zn7": 0.16}, "work_function_eV": {"clean": 5.02, "with_it": 5.09}, "d_band_centre_of_the_bonded_atoms_when_clean_eV": 0.0, "largest_move_of_a_slab_atom_Å": 0.14, "wavenumbers_cm-1": "60i 42i 59 67 75 92 105 129 144 161 177 204 237 276 297 359 449 468 501 628 666", "structure_Å": "W1 0.00 0.00 2.19; F2 -1.52 1.33 2.32; F3 -0.83 -0.96 3.58; F4 -0.85 -3.02 1.71; F5 1.66 -1.10 2.34; O6 1.11 1.49 2.08; Zn7 -0.40 -5.39 2.16; W(s) -0.73 -1.02 -0.04; W(s) -1.64 1.53 0.12; W(s) 2.04 -1.07 0.09; W(s) 1.18 1.61 0.11; W(s) 0.26 -3.64 -0.01; W(s) -2.55 -3.62 0.02; W(s) 1.14 -6.22 0.03; W(s) -1.65 -6.26 -0.01"}}, "notes": ["In rev-vdW-DF2, r²SCAN+rVV10, optB88-vdW, RPBE the top lies below the reactants or the products, so the barrier is only the rise to the higher of those."], "run_times": ["a search for a fragment's poses with the learned potential PET-MAD (70 atoms): 637 s on 16 vCPUs (AMD EPYC).", "a search for a step's saddles with the learned potential PET-MAD (71 atoms): 1,354 s on 16 vCPUs (AMD EPYC).", "rev-vdW-DF2 search for a saddle and its ends in our DFT code, with the learned potential PET-MAD choosing the steps, 2 runs (71 atoms): 1,362 to 2,653 s each on 16 vCPUs (AMD EPYC).", "rev-vdW-DF2 relaxation of a slab in our DFT code (64 atoms): 78 s on 16 vCPUs (Intel Xeon).", "rev-vdW-DF2 single point on a slab in our DFT code, with a search for lower electronic states, 3 runs (64 to 71 atoms): 122 to 688 s each on 16 vCPUs (AMD EPYC, Intel Xeon).", "r²SCAN+rVV10 single point on a slab in our DFT code, with a search for lower electronic states, 2 runs (64 to 71 atoms): 151 to 332 s each on 16 vCPUs (AMD EPYC, Intel Xeon).", "optB88-vdW single point on a slab in our DFT code, with a search for lower electronic states, 2 runs (64 to 71 atoms): 45 to 77 s each on 16 vCPUs (AMD EPYC, Intel Xeon).", "RPBE single point on a slab in our DFT code, with a search for lower electronic states, 2 runs (64 to 71 atoms): 29 to 66 s each on 16 vCPUs (AMD EPYC, Intel Xeon).", "searches for saddles and their ends with a learned potential, and not DFT (71 atoms): 29 s on one shared H100.", "rev-vdW-DF2 force constants of an adsorbate by finite differences in our DFT code, 2 runs (71 atoms): 551 to 1,884 s each on 16 vCPUs (AMD EPYC, Intel Xeon)."]}